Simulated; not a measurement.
{"formula": "Na3Mn2USe6", "space_group": "C2/m", "property": "refractive index and optical absorption", "method": {"name": "r²SCAN by independent particles, moved to HSE06's gap, without excitons, local fields, phonons or spin–orbit coupling", "program": "dft", "known_error": "We have no test on magnets, and in our tests on 54 other crystals with direct gaps over 1.2 eV, it missed the refractive index measured below the gap by 3% on average."}, "notes": ["Spin–orbit coupling, which is left out, splits a partly filled f shell, and may change the gap and this spectrum markedly.", "HSE06 can hold up moments and open a false gap in a compound that is really a metal, as many with one d electron or a mixed valence are.", "The onsets share the error of HSE06's gap. We have no test on such magnets, and in our tests on four magnetic dioxides of actinides HSE06 missed the measured gap by 0.3 eV on average.", "Coordinates of k are in the reciprocal axes of the conventional cell.", "The remaining notes are on the crystal's structure and ground state.", "A partly filled 5f shell has several states in r²SCAN, and a calculation can end in one that is up to 0.1 eV per atom above the lowest, with another gap and another ranking of the magnetic orders.", "The ground state's moments on uranium are the spins alone, without the orbital moments that spin–orbit coupling brings. The real moments on uranium, and their order, may be quite different, or they may vanish.", "r²SCAN puts the filled 5f levels of uranium too high and the empty ones too low, so the real gap may be much wider than r²SCAN's.", "r²SCAN can choose the wrong magnetic order, or give one to a crystal that really has none."], "caution": "Some of these results are doubtful; see the notes after them.", "values": {"refractive_index_at_long_wavelengths": 2.63, "electronic_permittivity": 6.9, "refractive_index_at_589_nm": 2.58, "refractive_index_at_589_nm_by_polarisation": {"at 32° from a": 2.51, "at 13° from c": 2.5, "along b": 2.74}, "birefringence_at_long_wavelengths": 0.308, "birefringence_at_589_nm": 0.239, "abbe_number": null, "onset_of_direct_absorption_at_1_per_μm_eV": 1.52, "onset_above_band_gap_eV": 0.29, "onset_of_direct_absorption_at_10_per_μm_eV": 1.76, "direct_absorption_at_589_nm_per_μm": 22, "efficiency_of_an_ideal_solar_cell_0.5_μm_thick_by_direct_absorption_percent": 24.8}, "structure": {"cell": {"a": 6.849, "b": 11.861, "c": 7.284, "beta": 108.26}, "sites": [["Na", "2a", 0, 0, 0], ["Na", "4g", 0, 0.3341, 0], ["Mn", "4h", 0, 0.1668, 0.5], ["U", "2d", 0, 0.5, 0.5], ["Se", "4i", 0.2369, 0, 0.7213], ["Se", "8j", 0.2423, 0.3315, 0.7222]], "relaxed_in": "r²SCAN", "starting_structure": "a calculated one from the Alexandria database"}, "ground_state": {"method": "r²SCAN", "program": "dft", "energy_above_hull_meV_per_atom": 0, "magnetic_order": "ferromagnetic", "kind_of_order_is_decided_in_this_method": false}, "notes_on_the_results": {"notes": ["Every transition is moved up by 0.80 eV, which makes the least direct gap 1.41 eV, as in HSE06. The band gap in HSE06 is 1.23 eV, and without phonons nothing is absorbed between the two.", "The transition across r²SCAN's least direct gap, at a point near k = (0.25, 0, 0.37), is weak: its Kane energy 2|p|²/m is 0.02 eV, as a mean over polarisations. The first transition at that point whose mean Kane energy is 1 eV or more lies 2.73 eV higher.", "Some polarisation reaches 1 per μm at 1.51 eV, and at 1.61 eV all of them do, a spread of 0.11 eV. The first polarisation lies at 6° from a and the last nearly perpendicular to the ab plane, 89° apart.", "Up to 8 eV, the mean ε₂, smoothed by 0.1 eV, has peaks of 4.9 at 2.0 eV, 6.9 at 4.1 eV and 6.9 at 6.1 eV.", "Light of 589 nm lies above the direct gap, so the index there is the real part of a complex one, which we haven't tested and which can change fast with the wavelength. The mean index doesn't rise from 656 nm to 486, where it is 2.98 and 2.25, so it has no Abbe number.", "Sunlight (AM1.5G) offers 38.5 mA/cm² above the band gap of 1.23 eV, of which a film 500 nm thick on a mirror, with no reflection at its front, absorbs 29.0 by direct transitions. With only the radiative loss of a perfect absorber with that gap, a film's efficiency would be 24.8%. That is as uncertain as the absorption near the edge.", "The shift exceeds the gap that it corrects, so the strength of the absorption near the edge is uncertain. Where that absorption is strong, the index is uncertain too, even at long wavelengths. In a magnet one shift for all transitions is crude, and those within an ion's own shell, which colour many such crystals, are missing. With uranium, spin–orbit coupling could lower the edge by anything from almost nothing to about 1.2 eV, and no value from this spectrum is corrected for that. If p, d or f levels of uranium form a band edge, spin–orbit coupling mixes them, which can brighten a weak or forbidden transition, though not one that parity forbids, and can shrink the spread between polarisations. r²SCAN misplaces the f levels of uranium, so the transitions from or to them are unreliable.", "The remaining notes are on the crystal's structure and ground state.", "The magnetic order is undecided, since the lowest states are too close to rank with confidence.", "The gap depends on the order: in r²SCAN and on the same k-points, another state, with opposed spins and no net moment, has a gap that is 0.18 eV wider."]}, "run_times": {"this_property": ["HSE06 single point with band energies, 2 runs (12 atoms, 3×3×3 k-mesh, bands at 11 k-points, spin-polarised): 5.8 to 7.8 min each on 16 vCPUs (Intel Xeon).", "PBEsol+U single point, 3 runs (12 atoms, 12 k-points, spin-polarised): 5 to 71 s each on 4 vCPUs (AMD EPYC), summing to 96 s.", "PBEsol+U search for the lowest filling of the orbitals (12 atoms, 12 k-points, spin-polarised, light settings): 70 s on 4 vCPUs (AMD EPYC).", "r²SCAN single point with independent-particle optics, 2 runs (12 atoms, 192 k-points, spin-polarised): 77 s (1 k-point for the optics, 40 empty bands) and 13 min (75 empty bands, k·p interpolation between the k-points) on 16 vCPUs (Intel Xeon).", "Together these used 7.7 vCPU-hours."]}}